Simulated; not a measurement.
{"formula": "K2Tl3Cl5", "space_group": "C2/m", "property": "electric field gradients and quadrupole couplings", "method": {"name": "r²SCAN+rVV10", "program": "dft", "known_error": "In our tests on 74 crystals, 83 quadrupole couplings of various elements lay typically 10% from the measured ones, and within 25% four times in five, though small ones can be far off."}, "notes": ["The gradients are for atoms at rest. Vzz is the tensor's principal value of largest size. A coupling is the size of eQVzz/h, for the isotope's tabulated quadrupole moment Q (Stone, IAEA, INDC(NDS)-0833, 2021). A site's number counts its element's sites in the structure's order.", "Spin–orbit coupling is left out, which can move the gradients at and beside Tl. In our tests it moved some heavy elements' by next to nothing, and Bi's in Bi₂Se₃ by over half.", "We haven't compared a gradient at Tl1 and Tl2 with measurement, so the known error doesn't cover it.", "The remaining notes are on the crystal's structure and ground state.", "Without spin–orbit coupling, the gap in r²SCAN+rVV10 of a halide of Tl or Pb is typically about 10% too narrow.", "With spin–orbit coupling a gap in r²SCAN+rVV10 is usually too narrow, so it needn't be nearer the real one than the gap without."], "caution": "Some of these results are doubtful; see the notes after them.", "structure": {"cell": {"a": 16.465, "b": 4.136, "c": 11.322, "beta": 126.67}, "sites": [["K", "4i", 0.1663, 0, 0.7678], ["Tl", "2a", 0, 0, 0], ["Tl", "4i", 0.3901, 0, 0.6361], ["Cl", "2d", 0, 0.5, 0.5], ["Cl", "4i", 0.2209, 0, 0.3022], ["Cl", "4i", 0.3868, 0, 0.0743]], "relaxed_in": "r²SCAN+rVV10", "starting_structure": "a calculated one from the Alexandria database"}, "values": {"sites": {"K": {"Vzz_1e21_V_per_m2": -0.24, "asymmetry": 0.82, "isotope": "39K", "quadrupole_coupling_size_MHz": 0.352, "highest_NQR_line_MHz": 0.195}, "Tl1": {"Vzz_1e21_V_per_m2": -7.47, "asymmetry": 0.04}, "Tl2": {"Vzz_1e21_V_per_m2": 13.8, "asymmetry": 0.53}, "Cl1": {"Vzz_1e21_V_per_m2": 3.0, "asymmetry": 0.69, "Vzz_axis": "towards a neighbouring Tl", "isotope": "35Cl", "quadrupole_coupling_size_MHz": 5.93, "highest_NQR_line_MHz": 3.19}, "Cl2": {"Vzz_1e21_V_per_m2": -1.22, "asymmetry": 0.36, "Vzz_axis": "along b", "isotope": "35Cl", "quadrupole_coupling_size_MHz": 2.41, "highest_NQR_line_MHz": 1.23}, "Cl3": {"Vzz_1e21_V_per_m2": 1.68, "asymmetry": 0.07, "Vzz_axis": "at 50° to its shortest bond (to Tl)", "isotope": "35Cl", "quadrupole_coupling_size_MHz": 3.31, "highest_NQR_line_MHz": 1.66}}}, "ground_state": {"method": "r²SCAN+rVV10", "program": "dft", "energy_above_hull_meV_per_atom": 67, "magnetic_order": "none"}, "notes_on_the_results": {"notes": ["By Löwdin's projections, Cl1's p orbital along the axis of Vzz holds 1.78 electrons, and the two across it 1.92 each on average; Cl2's p orbital along the axis of Vzz holds 1.86 electrons, and the two across it 1.83 each on average; Cl3's p orbital along the axis of Vzz holds 1.85 electrons, and the two across it 1.88 each on average. These counts move charge from anions to cations, so they compare only between sites with like neighbours, and to about 0.03 electron. In our tests an imbalance of under 0.2 electron followed the gradient poorly.", "Where the asymmetry is near 1, Vzz's sign and axis say little."]}, "run_times": {"this_property": ["r²SCAN+rVV10 single point with electric field gradients (10 atoms, 135 k-points): 10 s on 16 vCPUs (Intel Xeon).", "r²SCAN+rVV10 single point (10 atoms, 135 k-points): 10 s on 16 vCPUs (Intel Xeon).", "Together these used 5.3 vCPU-minutes."]}}